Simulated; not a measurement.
{"material": "amorphous Al₂Hf₂O₇ on GaSb", "family": "amorphous insulators on silicon, germanium and other cubic channels", "design": {"channel": "GaSb", "host": "Hf", "guest": "Al", "share": 0.5, "nitrogen": 0}, "what": "one periodic stack of amorphous Al₂Hf₂O₇ and GaSb(001), with two interfaces", "formula": "Al30Ga48Hf30O117Sb40", "method": "A stack is periodic, with two abrupt interfaces on GaSb(001), and has no native oxide, interlayer, hydrogen or fixed charge. Both of the channel's faces end in Ga. The insulator has just enough extra anions to take the electrons of the faces' cut bonds. The insulator was melted and quenched between the faces by the learned potential PET-MAD, with every mass set to 25 u, under restraints that keep the channel whole, its back bonds free of anions, the anions apart and the film unpolarised. Then r²SCAN relaxed it for up to about eight steps at one k-point, with the channel's inner planes held, and lined up the two sides by the potentials at their atoms. The insulator's edges are medians over 6 cells of the glass alone, which PET-MAD quenched and r²SCAN relaxed. They are from PBE0 with 1/ε∞ of exact exchange, in one snapshot of PET-MAD's zero-point and 300 K vibrations. The channel's edges are HSE06's at r²SCAN's lattice, with the valence edge raised as spin–orbit coupling raises r²SCAN's. The code is our DFT code, but for the channel's lattice and spin–orbit shift and the glass's ε∞, which are VASP's.", "check_against_measurements": {"summary": "This method failed its check, against internal photoemission from one group on 12 channels and photoemission from seven groups on silicon. Between channels, a change in the insulator's conduction edge over the channel's valence edge was 0.68 eV off (root mean square), where 0.5 was allowed and predicting no change gives 0.70. A change of insulator was 0.69 eV off for electrons, against 0.64, and 0.87 for holes, against 0.92. Without silica, both were about twice as far off as predicting no change. Against internal photoemission, the conduction edges of insulators other than silica lay 0.5 eV too low on silicon, on average, and 0.5 eV too high on germanium. Barriers for holes were 0.7 eV too high on average, and Al₂O₃'s and HfO₂'s on silicon 0.9 to 2.3 eV too high. Nine of the alloy channels weren't compared, SiGe among them. The channel's gap, which the barrier for electrons subtracts, is unchecked, as are the density, the permittivity and the bonds.", "properties": {}}, "caveats": ["The potential feels no long-range field, and it sets where the ions near the interface end up, and so the interface's dipole. Melting eight pairs again in r²SCAN moved their mean barriers by up to 0.7 eV, and the standard errors leave that out.", "A stack has a gap if r²SCAN gives it over 0.3 eV at its one k-point. The others are averaged in, and the mean is unsound if they are the majority.", "By our own rule, a cell is partly crystallised if its cations' strongest Bragg peak is over half a perfect crystal's. Glassy ones have 0.15 to 0.4 of it, and some lie between.", "The hybrid's gaps of these glasses can miss those of real films by about 2 eV either way. Silica's is 9.9 eV against a measured 8.9 (Afanas'ev and Stesmans, 2000)."], "against_photoemission": "This very pair wasn't compared. In the check's Al₂O₃ on GaSb, the insulator's conduction edge over the channel's valence edge is within 0.1 eV of one group's measured value, and the barrier for holes is 1.14 eV above what follows from that group's gap of the insulator. This design may miss by another amount.", "this_stack": {"electron_barrier_ev": 2.613, "hole_barrier_ev": 3.513, "r2scan_gap_at_one_k_point_ev": 0.847}, "mean_of_all_stacks": {"electron_barrier_ev": 2.599, "hole_barrier_ev": 3.527, "percent_with_a_gap": 90.0}, "partly_crystallised": false, "strongest_bragg_peak_of_the_cations": 0.17, "mean_atom_of_the_channel_faces": {"bonds_to_insulator_anions": 2.062, "bonds_to_insulator_cations": 0.188, "bonds_along_the_face": 0.0, "share_with_under_four_bonds": 0.25}, "largest_force_left_ev_angstrom": 0.117, "quench_ps": 14.1, "structure_from_learned_potential": {"lattice_angstrom": [[12.272, 0.0, 0.0], [0.0, 12.272, 0.0], [0.0, 0.0, 32.548]], "sites_fractional": [["Ga", 0.0312, 0.0206, 0.473], ["Ga", 0.2206, 0.2267, 0.4876], ["Ga", 0.9867, 0.5058, 0.4617], ["Ga", 0.236, 0.8369, 0.4911], ["Ga", 0.5314, 0.0187, 0.4584], ["Ga", 0.7888, 0.3006, 0.4768], ["Ga", 0.465, 0.5294, 0.4697], ["Ga", 0.7796, 0.774, 0.4907], ["Sb", 0.1357, 0.3726, 0.4292], ["Sb", 0.3673, 0.1346, 0.4293], ["Sb", 0.1287, 0.8804, 0.4206], ["Sb", 0.3483, 0.6561, 0.4252], ["Sb", 0.619, 0.39, 0.4337], ["Sb", 0.8719, 0.1341, 0.4276], ["Sb", 0.6362, 0.8554, 0.4259], ["Sb", 0.8564, 0.6374, 0.4236], ["Ga", 0.004, 0.2539, 0.3794], ["Ga", 0.2558, 0.0056, 0.377], ["Ga", 0.9969, 0.7478, 0.3774], ["Ga", 0.2552, 0.5024, 0.3788], ["Ga", 0.5006, 0.2545, 0.381], ["Ga", 0.7486, 0.9984, 0.379], ["Ga", 0.4983, 0.7465, 0.3775], ["Ga", 0.7459, 0.4997, 0.3781], ["Sb", 0.125, 0.125, 0.3299], ["Sb", 0.375, 0.375, 0.3299], ["Sb", 0.125, 0.625, 0.3299], ["Sb", 0.375, 0.875, 0.3299], ["Sb", 0.625, 0.125, 0.3299], ["Sb", 0.875, 0.375, 0.3299], ["Sb", 0.625, 0.625, 0.3299], ["Sb", 0.875, 0.875, 0.3299], ["Ga", 0.0, 0.0, 0.2828], ["Ga", 0.25, 0.25, 0.2828], ["Ga", 0.0, 0.5, 0.2828], ["Ga", 0.25, 0.75, 0.2828], ["Ga", 0.5, 0.0, 0.2828], ["Ga", 0.75, 0.25, 0.2828], ["Ga", 0.5, 0.5, 0.2828], ["Ga", 0.75, 0.75, 0.2828], ["Sb", 0.125, 0.375, 0.2357], ["Sb", 0.375, 0.125, 0.2357], ["Sb", 0.125, 0.875, 0.2357], ["Sb", 0.375, 0.625, 0.2357], ["Sb", 0.625, 0.375, 0.2357], ["Sb", 0.875, 0.125, 0.2357], ["Sb", 0.625, 0.875, 0.2357], ["Sb", 0.875, 0.625, 0.2357], ["Ga", 0.0, 0.25, 0.1885], ["Ga", 0.25, 0.0, 0.1885], ["Ga", 0.0, 0.75, 0.1885], ["Ga", 0.25, 0.5, 0.1885], ["Ga", 0.5, 0.25, 0.1885], ["Ga", 0.75, 0.0, 0.1885], ["Ga", 0.5, 0.75, 0.1885], ["Ga", 0.75, 0.5, 0.1885], ["Sb", 0.125, 0.125, 0.1414], ["Sb", 0.375, 0.375, 0.1414], ["Sb", 0.125, 0.625, 0.1414], ["Sb", 0.375, 0.875, 0.1414], ["Sb", 0.625, 0.125, 0.1414], ["Sb", 0.875, 0.375, 0.1414], ["Sb", 0.625, 0.625, 0.1414], ["Sb", 0.875, 0.875, 0.1414], ["Ga", 0.0055, 0.0015, 0.0905], ["Ga", 0.2529, 0.2478, 0.0991], ["Ga", 0.9951, 0.5051, 0.0949], ["Ga", 0.2515, 0.7557, 0.0909], ["Ga", 0.5017, 0.9932, 0.0936], ["Ga", 0.7556, 0.2512, 0.0938], ["Ga", 0.4999, 0.5023, 0.0932], ["Ga", 0.7469, 0.7495, 0.0941], ["Sb", 0.1371, 0.3813, 0.055], ["Sb", 0.3712, 0.126, 0.052], ["Sb", 0.1366, 0.8863, 0.0388], ["Sb", 0.3949, 0.6447, 0.0428], ["Sb", 0.6351, 0.3833, 0.0482], ["Sb", 0.8935, 0.146, 0.0444], ["Sb", 0.635, 0.8785, 0.0439], ["Sb", 0.8641, 0.623, 0.0458], ["Ga", 0.0383, 0.2693, 0.9979], ["Ga", 0.2324, 0.0632, 0.9937], ["Ga", 0.9681, 0.7778, 0.0059], ["Ga", 0.2613, 0.5073, 0.011], ["Ga", 0.5389, 0.2154, 0.0159], ["Ga", 0.7703, 0.0117, 0.0033], ["Ga", 0.5413, 0.7527, 0.9856], ["Ga", 0.7188, 0.5224, 0.9909], ["O", 0.1919, 0.6699, 0.6185], ["O", 0.2802, 0.3005, 0.706], ["Al", 0.5188, 0.8681, 0.8941], ["O", 0.8177, 0.409, 0.8552], ["O", 0.0079, 0.4312, 0.8107], ["O", 0.0073, 0.5636, 0.5167], ["O", 0.4873, 0.2149, 0.9627], ["O", 0.7131, 0.2367, 0.9423], ["O", 0.1059, 0.9068, 0.5108], ["O", 0.4101, 0.5218, 0.6051], ["O", 0.2088, 0.4864, 0.5608], ["O", 0.7848, 0.6811, 0.6895], ["O", 0.8829, 0.6355, 0.8466], ["Al", 0.7408, 0.5907, 0.5666], ["Hf", 0.9759, 0.4454, 0.7478], ["O", 0.8031, 0.897, 0.8186], ["O", 0.0216, 0.6441, 0.9556], ["O", 0.3654, 0.9007, 0.5062], ["O", 0.0236, 0.3506, 0.5659], ["O", 0.2123, 0.4597, 0.6391], ["O", 0.632, 0.8576, 0.8612], ["Al", 0.747, 0.9588, 0.7145], ["O", 0.1241, 0.1465, 0.5979], ["Hf", 0.6975, 0.3459, 0.5795], ["Hf", 0.1601, 0.7473, 0.7633], ["O", 0.5989, 0.5224, 0.8004], ["O", 0.088, 0.3093, 0.6495], ["O", 0.7175, 0.7002, 0.7902], ["Al", 0.3903, 0.2461, 0.5679], ["O", 0.0421, 0.3927, 0.9632], ["O", 0.8186, 0.4706, 0.5584], ["Hf", 0.0364, 0.9693, 0.6937], ["Al", 0.9472, 0.4416, 0.5384], ["O", 0.7575, 0.2491, 0.5331], ["O", 0.9929, 0.5524, 0.6345], ["Hf", 0.1715, 0.8814, 0.8701], ["Al", 0.0324, 0.1827, 0.6386], ["O", 0.1573, 0.0538, 0.8809], ["Hf", 0.1721, 0.4042, 0.9155], ["O", 0.9294, 0.7253, 0.5784], ["Al", 0.3897, 0.1894, 0.9259], ["O", 0.7235, 0.044, 0.7587], ["Al", 0.3642, 0.7117, 0.8964], ["O", 0.3284, 0.7336, 0.7626], ["Hf", 0.6388, 0.9122, 0.7977], ["Hf", 0.1245, 0.5753, 0.6693], ["O", 0.8757, 0.2635, 0.9019], ["O", 0.4127, 0.7843, 0.6812], ["O", 0.3173, 0.2715, 0.615], ["Al", 0.4065, 0.2405, 0.7083], ["Al", 0.3546, 0.679, 0.7129], ["O", 0.5152, 0.7852, 0.7998], ["O", 0.9074, 0.3897, 0.4884], ["O", 0.8448, 0.8224, 0.9087], ["O", 0.9346, 0.0437, 0.5218], ["O", 0.6696, 0.0322, 0.6716], ["O", 0.8667, 0.9868, 0.6811], ["Hf", 0.7995, 0.0546, 0.6299], ["O", 0.681, 0.6377, 0.8743], ["Hf", 0.0757, 0.0217, 0.5584], ["O", 0.6246, 0.0895, 0.492], ["O", 0.2046, 0.4986, 0.8668], ["Hf", 0.8564, 0.5386, 0.6609], ["O", 0.0878, 0.8894, 0.7435], ["Al", 0.3708, 0.7801, 0.8134], ["O", 0.4093, 0.4182, 0.8308], ["O", 0.1981, 0.6961, 0.7047], ["O", 0.7864, 0.851, 0.615], ["O", 0.0922, 0.2634, 0.8918], ["Hf", 0.605, 0.1031, 0.9383], ["O", 0.8299, 0.4823, 0.9496], ["O", 0.7418, 0.9058, 0.5163], ["O", 0.6249, 0.8772, 0.7325], ["O", 0.7702, 0.0298, 0.9466], ["Hf", 0.945, 0.9105, 0.7838], ["O", 0.0393, 0.2822, 0.7428], ["O", 0.3579, 0.7818, 0.5943], ["Al", 0.8128, 0.1364, 0.9111], ["O", 0.2963, 0.0835, 0.9417], ["O", 0.8295, 0.2537, 0.7745], ["O", 0.4874, 0.3252, 0.673], ["O", 0.7707, 0.4005, 0.633], ["O", 0.2442, 0.4922, 0.9576], ["Al", 0.9457, 0.8449, 0.6094], ["O", 0.3566, 0.5459, 0.6945], ["Al", 0.9695, 0.5095, 0.9445], ["Al", 0.5463, 0.7831, 0.705], ["O", 0.4253, 0.5435, 0.5243], ["Hf", 0.4081, 0.9413, 0.5623], ["Hf", 0.9678, 0.3259, 0.8568], ["O", 0.2406, 0.7602, 0.9181], ["O", 0.0775, 0.8573, 0.5807], ["O", 0.5644, 0.0451, 0.8129], ["O", 0.087, 0.7228, 0.87], ["Al", 0.8117, 0.3004, 0.6689], ["Hf", 0.3666, 0.4304, 0.6555], ["O", 0.6014, 0.2691, 0.8155], ["Hf", 0.3025, 0.0786, 0.6309], ["O", 0.9789, 0.7461, 0.782], ["O", 0.6948, 0.119, 0.879], ["O", 0.8374, 0.8555, 0.7386], ["Al", 0.489, 0.4731, 0.5642], ["O", 0.0308, 0.8345, 0.6547], ["O", 0.4133, 0.128, 0.6737], ["Hf", 0.7653, 0.071, 0.5211], ["O", 0.4936, 0.7443, 0.9264], ["Hf", 0.7573, 0.5383, 0.8266], ["O", 0.3907, 0.8472, 0.8683], ["O", 0.8779, 0.4008, 0.6988], ["O", 0.2077, 0.7143, 0.5269], ["Hf", 0.8522, 0.6899, 0.7475], ["O", 0.245, 0.9695, 0.5818], ["Al", 0.9195, 0.926, 0.9311], ["O", 0.6374, 0.6434, 0.9702], ["Al", 0.731, 0.7413, 0.6446], ["Al", 0.4691, 0.8224, 0.6297], ["Al", 0.6951, 0.864, 0.5663], ["O", 0.9636, 0.0522, 0.7536], ["O", 0.2036, 0.965, 0.6616], ["O", 0.3505, 0.6604, 0.8429], ["O", 0.229, 0.8374, 0.8152], ["Al", 0.5805, 0.15, 0.8483], ["O", 0.616, 0.4353, 0.8745], ["O", 0.754, 0.6203, 0.6187], ["O", 0.06, 0.8735, 0.9248], ["O", 0.9282, 0.7804, 0.4914], ["O", 0.1157, 0.4552, 0.7138], ["O", 0.5339, 0.962, 0.9323], ["O", 0.0351, 0.9393, 0.8363], ["O", 0.5103, 0.3294, 0.566], ["O", 0.1291, 0.1153, 0.504], ["O", 0.5258, 0.6617, 0.7312], ["O", 0.5977, 0.7809, 0.6538], ["O", 0.1327, 0.6055, 0.7904], ["O", 0.886, 0.1969, 0.6414], ["Hf", 0.0498, 0.584, 0.8406], ["Al", 0.0973, 0.733, 0.9246], ["Al", 0.5774, 0.6599, 0.7808], ["O", 0.527, 0.1979, 0.7342], ["Al", 0.3432, 0.5216, 0.8547], ["O", 0.4129, 0.5641, 0.9029], ["O", 0.4149, 0.9578, 0.6286], ["Al", 0.9567, 0.1873, 0.7698], ["O", 0.015, 0.4752, 0.8931], ["O", 0.4868, 0.1593, 0.8884], ["Hf", 0.0294, 0.7307, 0.5326], ["O", 0.7202, 0.0228, 0.5766], ["O", 0.277, 0.28, 0.5365], ["O", 0.947, 0.0007, 0.6043], ["O", 0.6265, 0.4987, 0.5678], ["O", 0.965, 0.5952, 0.7134], ["O", 0.6287, 0.098, 0.0021], ["O", 0.8378, 0.5301, 0.7719], ["Hf", 0.1677, 0.3495, 0.5912], ["Hf", 0.1972, 0.838, 0.6222], ["O", 0.4094, 0.1057, 0.5726], ["O", 0.1215, 0.1615, 0.9706], ["O", 0.9003, 0.9002, 0.9854], ["O", 0.6711, 0.2133, 0.6192], ["O", 0.9896, 0.1779, 0.8253], ["Al", 0.0246, 0.0699, 0.8594], ["Al", 0.1788, 0.1613, 0.9177], ["Hf", 0.7787, 0.7731, 0.8607], ["Hf", 0.7412, 0.3717, 0.9127], ["Hf", 0.5737, 0.573, 0.9145], ["Al", 0.1364, 0.3127, 0.7016], ["O", 0.7124, 0.2407, 0.7014], ["O", 0.931, 0.0513, 0.9001], ["O", 0.6268, 0.4501, 0.9502], ["O", 0.2806, 0.2767, 0.9162], ["Al", 0.5463, 0.4034, 0.8275], ["O", 0.077, 0.1214, 0.6836], ["Hf", 0.6801, 0.1984, 0.7625], ["O", 0.5528, 0.8629, 0.5787], ["Hf", 0.2858, 0.6185, 0.5697], ["Hf", 0.5824, 0.1743, 0.6691], ["O", 0.7176, 0.715, 0.5409]]}, "structure_after_r2scan": {"lattice_angstrom": [[12.272, 0.0, 0.0], [0.0, 12.272, 0.0], [0.0, 0.0, 32.548]], "sites_fractional": [["Ga", 0.0213, 0.0101, 0.4701], ["Ga", 0.2105, 0.2124, 0.4857], ["Ga", 0.9796, 0.49, 0.4609], ["Ga", 0.2227, 0.8157, 0.4886], ["Ga", 0.5315, 0.0146, 0.4531], ["Ga", 0.7812, 0.2826, 0.4762], ["Ga", 0.4639, 0.5222, 0.469], ["Ga", 0.7692, 0.7543, 0.4888], ["Sb", 0.133, 0.3665, 0.4292], ["Sb", 0.3633, 0.1278, 0.4293], ["Sb", 0.121, 0.8753, 0.4194], ["Sb", 0.348, 0.651, 0.4252], ["Sb", 0.6159, 0.3823, 0.4341], ["Sb", 0.8719, 0.1303, 0.4253], ["Sb", 0.6331, 0.8501, 0.4234], ["Sb", 0.8549, 0.626, 0.4234], ["Ga", 0.0024, 0.2528, 0.3786], ["Ga", 0.2518, 0.0006, 0.3767], ["Ga", 0.992, 0.7429, 0.3772], ["Ga", 0.2535, 0.4992, 0.379], ["Ga", 0.4966, 0.2515, 0.381], ["Ga", 0.7475, 0.9966, 0.3786], ["Ga", 0.4943, 0.7428, 0.3765], ["Ga", 0.7408, 0.4941, 0.3777], ["Sb", 0.125, 0.125, 0.3299], ["Sb", 0.375, 0.375, 0.3299], ["Sb", 0.125, 0.625, 0.3299], ["Sb", 0.375, 0.875, 0.3299], ["Sb", 0.625, 0.125, 0.3299], ["Sb", 0.875, 0.375, 0.3299], ["Sb", 0.625, 0.625, 0.3299], ["Sb", 0.875, 0.875, 0.3299], ["Ga", 0.0, 0.0, 0.2828], ["Ga", 0.25, 0.25, 0.2828], ["Ga", 0.0, 0.5, 0.2828], ["Ga", 0.25, 0.75, 0.2828], ["Ga", 0.5, 0.0, 0.2828], ["Ga", 0.75, 0.25, 0.2828], ["Ga", 0.5, 0.5, 0.2828], ["Ga", 0.75, 0.75, 0.2828], ["Sb", 0.125, 0.375, 0.2357], ["Sb", 0.375, 0.125, 0.2357], ["Sb", 0.125, 0.875, 0.2357], ["Sb", 0.375, 0.625, 0.2357], ["Sb", 0.625, 0.375, 0.2357], ["Sb", 0.875, 0.125, 0.2357], ["Sb", 0.625, 0.875, 0.2357], ["Sb", 0.875, 0.625, 0.2357], ["Ga", 0.0, 0.25, 0.1885], ["Ga", 0.25, 0.0, 0.1885], ["Ga", 0.0, 0.75, 0.1885], ["Ga", 0.25, 0.5, 0.1885], ["Ga", 0.5, 0.25, 0.1885], ["Ga", 0.75, 0.0, 0.1885], ["Ga", 0.5, 0.75, 0.1885], ["Ga", 0.75, 0.5, 0.1885], ["Sb", 0.125, 0.125, 0.1414], ["Sb", 0.375, 0.375, 0.1414], ["Sb", 0.125, 0.625, 0.1414], ["Sb", 0.375, 0.875, 0.1414], ["Sb", 0.625, 0.125, 0.1414], ["Sb", 0.875, 0.375, 0.1414], ["Sb", 0.625, 0.625, 0.1414], ["Sb", 0.875, 0.875, 0.1414], ["Ga", 0.0033, 0.0038, 0.0917], ["Ga", 0.2518, 0.249, 0.0984], ["Ga", 0.9933, 0.5065, 0.0941], ["Ga", 0.2541, 0.7522, 0.0911], ["Ga", 0.5018, 0.9907, 0.0925], ["Ga", 0.7547, 0.2512, 0.0936], ["Ga", 0.4998, 0.5014, 0.0922], ["Ga", 0.7478, 0.7459, 0.0931], ["Sb", 0.1279, 0.3742, 0.0537], ["Sb", 0.3681, 0.1242, 0.051], ["Sb", 0.1401, 0.8904, 0.0412], ["Sb", 0.3876, 0.6363, 0.0391], ["Sb", 0.6317, 0.3781, 0.0464], ["Sb", 0.8861, 0.1383, 0.0436], ["Sb", 0.6286, 0.868, 0.0424], ["Sb", 0.8638, 0.6209, 0.0424], ["Ga", 0.0335, 0.2534, 0.9973], ["Ga", 0.2305, 0.0564, 0.9931], ["Ga", 0.9641, 0.7952, 0.0144], ["Ga", 0.2552, 0.4923, 0.0081], ["Ga", 0.5324, 0.212, 0.0121], ["Ga", 0.7581, 0.0055, 0.0032], ["Ga", 0.5346, 0.7394, 0.9835], ["Ga", 0.7144, 0.5133, 0.9883], ["O", 0.1765, 0.6506, 0.6165], ["O", 0.2645, 0.2713, 0.7018], ["Al", 0.5111, 0.8502, 0.8918], ["O", 0.8026, 0.3903, 0.8535], ["O", 0.9944, 0.4084, 0.8088], ["O", 0.9946, 0.5462, 0.5161], ["O", 0.4753, 0.2001, 0.9593], ["O", 0.698, 0.2217, 0.941], ["O", 0.096, 0.8883, 0.5091], ["O", 0.3972, 0.4965, 0.6028], ["O", 0.1926, 0.4684, 0.5575], ["O", 0.7722, 0.6585, 0.6871], ["O", 0.8727, 0.618, 0.844], ["Al", 0.7291, 0.5687, 0.5641], ["Hf", 0.9696, 0.425, 0.7458], ["O", 0.795, 0.8727, 0.8157], ["O", 0.0269, 0.608, 0.9497], ["O", 0.3512, 0.8785, 0.5044], ["O", 0.0136, 0.3249, 0.5618], ["O", 0.2019, 0.4408, 0.6354], ["O", 0.6226, 0.8409, 0.8578], ["Al", 0.7389, 0.9347, 0.7103], ["O", 0.1137, 0.1216, 0.5966], ["Hf", 0.687, 0.3249, 0.578], ["Hf", 0.1487, 0.7247, 0.7608], ["O", 0.5887, 0.5048, 0.7994], ["O", 0.0745, 0.2924, 0.6449], ["O", 0.7065, 0.6818, 0.7867], ["Al", 0.3792, 0.224, 0.5658], ["O", 0.0347, 0.3697, 0.9601], ["O", 0.8076, 0.4482, 0.5568], ["Hf", 0.0291, 0.956, 0.6923], ["Al", 0.9372, 0.4216, 0.537], ["O", 0.7515, 0.2288, 0.5323], ["O", 0.9801, 0.5256, 0.6316], ["Hf", 0.1587, 0.8594, 0.8676], ["Al", 0.02, 0.1658, 0.6354], ["O", 0.1451, 0.0309, 0.8796], ["Hf", 0.1616, 0.381, 0.9136], ["O", 0.9165, 0.7071, 0.5774], ["Al", 0.3793, 0.1711, 0.9224], ["O", 0.7173, 0.0154, 0.7546], ["Al", 0.3555, 0.6951, 0.8937], ["O", 0.3168, 0.7108, 0.7607], ["Hf", 0.6346, 0.8907, 0.7936], ["Hf", 0.1113, 0.5503, 0.6671], ["O", 0.8624, 0.2459, 0.9011], ["O", 0.3998, 0.7601, 0.6791], ["O", 0.3035, 0.2477, 0.6123], ["Al", 0.3916, 0.2133, 0.705], ["Al", 0.3455, 0.6537, 0.7118], ["O", 0.5045, 0.7677, 0.7964], ["O", 0.8984, 0.3741, 0.4862], ["O", 0.8309, 0.8057, 0.9085], ["O", 0.9249, 0.0242, 0.518], ["O", 0.6586, 0.0073, 0.6685], ["O", 0.8589, 0.9704, 0.6782], ["Hf", 0.7866, 0.0374, 0.6277], ["O", 0.6709, 0.619, 0.8721], ["Hf", 0.0651, 0.9992, 0.556], ["O", 0.6317, 0.0809, 0.4847], ["O", 0.1926, 0.4815, 0.8657], ["Hf", 0.8443, 0.5148, 0.6588], ["O", 0.0791, 0.8683, 0.7403], ["Al", 0.3603, 0.7611, 0.811], ["O", 0.3965, 0.4014, 0.8291], ["O", 0.1868, 0.6705, 0.703], ["O", 0.7725, 0.8296, 0.6135], ["O", 0.0796, 0.2399, 0.8895], ["Hf", 0.5932, 0.0855, 0.937], ["O", 0.8214, 0.464, 0.9478], ["O", 0.731, 0.8862, 0.5149], ["O", 0.6166, 0.8514, 0.7287], ["O", 0.7566, 0.0168, 0.9463], ["Hf", 0.9365, 0.8895, 0.7808], ["O", 0.0211, 0.2601, 0.7419], ["O", 0.347, 0.756, 0.5914], ["Al", 0.8016, 0.1189, 0.9104], ["O", 0.288, 0.0658, 0.94], ["O", 0.8095, 0.2217, 0.7746], ["O", 0.4733, 0.3, 0.6706], ["O", 0.7566, 0.3774, 0.6323], ["O", 0.2476, 0.4545, 0.956], ["Al", 0.9331, 0.8264, 0.6084], ["O", 0.3459, 0.5213, 0.6928], ["Al", 0.9612, 0.4845, 0.9412], ["Al", 0.5345, 0.7585, 0.7022], ["O", 0.4145, 0.5238, 0.5223], ["Hf", 0.3948, 0.9177, 0.56], ["Hf", 0.9535, 0.304, 0.8553], ["O", 0.2303, 0.7423, 0.9142], ["O", 0.0652, 0.8366, 0.5796], ["O", 0.5721, 0.0366, 0.8073], ["O", 0.0759, 0.7021, 0.8666], ["Al", 0.7971, 0.2783, 0.669], ["Hf", 0.3531, 0.4064, 0.654], ["O", 0.5865, 0.2523, 0.8141], ["Hf", 0.2872, 0.0599, 0.6274], ["O", 0.97, 0.7268, 0.7783], ["O", 0.6844, 0.102, 0.878], ["O", 0.8303, 0.8345, 0.7349], ["Al", 0.4774, 0.4505, 0.562], ["O", 0.0189, 0.8195, 0.6536], ["O", 0.4016, 0.103, 0.6694], ["Hf", 0.7591, 0.0502, 0.5197], ["O", 0.4851, 0.7269, 0.924], ["Hf", 0.7493, 0.5199, 0.8236], ["O", 0.3844, 0.8288, 0.8653], ["O", 0.865, 0.3794, 0.6979], ["O", 0.1953, 0.6933, 0.525], ["Hf", 0.8432, 0.6691, 0.7442], ["O", 0.2313, 0.9465, 0.5795], ["Al", 0.9111, 0.9068, 0.9303], ["O", 0.6331, 0.6337, 0.9669], ["Al", 0.7178, 0.7172, 0.642], ["Al", 0.4546, 0.799, 0.6276], ["Al", 0.6834, 0.8455, 0.5648], ["O", 0.9565, 0.0317, 0.7506], ["O", 0.1873, 0.9494, 0.6597], ["O", 0.3395, 0.6421, 0.8404], ["O", 0.2181, 0.8177, 0.8127], ["Al", 0.5724, 0.1335, 0.8467], ["O", 0.5981, 0.416, 0.8746], ["O", 0.7416, 0.5965, 0.6163], ["O", 0.0472, 0.8492, 0.9228], ["O", 0.9183, 0.7657, 0.491], ["O", 0.1036, 0.4255, 0.7094], ["O", 0.5285, 0.9403, 0.9314], ["O", 0.0219, 0.919, 0.8343], ["O", 0.499, 0.3067, 0.5638], ["O", 0.1197, 0.1001, 0.5015], ["O", 0.5113, 0.6388, 0.7292], ["O", 0.5834, 0.7545, 0.6506], ["O", 0.1155, 0.5802, 0.7864], ["O", 0.8743, 0.178, 0.6399], ["Hf", 0.0413, 0.5602, 0.8389], ["Al", 0.0878, 0.7096, 0.9218], ["Al", 0.5665, 0.6407, 0.7785], ["O", 0.5108, 0.1696, 0.7314], ["Al", 0.3315, 0.5042, 0.8535], ["O", 0.4018, 0.5485, 0.9009], ["O", 0.3944, 0.9313, 0.6261], ["Al", 0.9397, 0.1645, 0.7692], ["O", 0.0021, 0.448, 0.8896], ["O", 0.4751, 0.1338, 0.8855], ["Hf", 0.0178, 0.7124, 0.532], ["O", 0.7074, 0.0035, 0.5744], ["O", 0.2671, 0.2622, 0.5346], ["O", 0.932, 0.9805, 0.6004], ["O", 0.6152, 0.4763, 0.5646], ["O", 0.9556, 0.574, 0.7099], ["O", 0.6158, 0.0884, 0.0008], ["O", 0.8291, 0.5111, 0.7694], ["Hf", 0.1567, 0.3309, 0.588], ["Hf", 0.1848, 0.8181, 0.6212], ["O", 0.3954, 0.083, 0.57], ["O", 0.1167, 0.147, 0.9695], ["O", 0.8948, 0.8991, 0.9851], ["O", 0.6613, 0.1894, 0.6176], ["O", 0.9755, 0.1547, 0.8239], ["Al", 0.0122, 0.0488, 0.8583], ["Al", 0.1683, 0.1403, 0.9154], ["Hf", 0.7694, 0.7541, 0.8599], ["Hf", 0.727, 0.355, 0.9115], ["Hf", 0.5631, 0.5576, 0.9129], ["Al", 0.1181, 0.2771, 0.6983], ["O", 0.6982, 0.2146, 0.7005], ["O", 0.9191, 0.0317, 0.8993], ["O", 0.6185, 0.4388, 0.9497], ["O", 0.2697, 0.2543, 0.9105], ["Al", 0.5336, 0.3861, 0.8265], ["O", 0.0699, 0.1144, 0.6824], ["Hf", 0.661, 0.166, 0.7624], ["O", 0.5409, 0.8438, 0.5766], ["Hf", 0.2733, 0.5973, 0.5683], ["Hf", 0.5704, 0.1503, 0.6671], ["O", 0.7056, 0.6934, 0.5383]]}, "definitions": "The barrier for holes is the channel's valence edge less the insulator's, and that for electrons is the insulator's conduction edge less the channel's. By our own rule, the glass's valence edge passes over one filled level for every 20 anions, which in oxides usually puts it 0.2 to 0.7 eV under the highest, and with nitrogen can put it further. Its conduction edge passes over up to as many empty levels that are spread over fewer than ten atoms.", "run_times": ["r²SCAN and HSE06 on the channel's crystal in our DFT code (8 atoms): 64 s on 16 vCPUs (AMD EPYC).", "melt, quench and vibrations of the glass with PET-MAD, 6 runs (110 atoms): 1,183 to 3,055 s each on 4 vCPUs (AMD EPYC, Intel Xeon).", "r²SCAN relaxation of the glass in our DFT code, 6 runs (110 atoms): 103 to 421 s each on 16 vCPUs (AMD EPYC, Intel Xeon).", "levels of the glass in our DFT code, once with HSE06 and twice with dielectric-dependent PBE0, 6 runs (110 atoms): 289 to 497 s each on 16 vCPUs (AMD EPYC).", "melt and quench of the insulator on the channel with PET-MAD, 10 runs (265 atoms): 516 to 1,347 s each on 16 vCPUs (AMD EPYC, Intel Xeon).", "r²SCAN relaxation of the stack in our DFT code, 10 runs (265 atoms): 370 to 1,816 s each on 16 vCPUs (AMD EPYC, Intel Xeon)."]}